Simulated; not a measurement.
{"material": "SrSi2", "space_group": "P4_332 (212)", "method": "Plane-wave PAW DFT in our DFT code, on a perfect, fully ordered crystal, which may really be disordered, or stable only at another pressure or temperature. The main method, r²SCAN, relaxed it at 0 K within its space group, and searched its primitive cell for a lower electronic or magnetic state. Its Fermi surface is in r²SCAN, PBEsol, LAK (the meta-GGA of Lebeda, Aschebrock and Kümmel), HSE06 and r²SCAN with spin–orbit coupling, all from that structure and any moments, with no further search. Spin–orbit coupling is left out unless it's named. The interpolated bands were cut into sheets at a row of energies, for a thermal mean at 295 K, and Chambers's formula was summed over the electrons' semiclassical orbits on them, without magnetic breakdown. Except in any section on phonons, the scattering isn't calculated. Every state is assumed to have either the same mean free path λ or the same relaxation time, whose size then cancels from the weak-field Hall coefficient.", "definitions": "The Hall tensor R is that of E = (R B) × J, and is negative for electrons. Its mean is a third of its trace. The Hall density is 1/|eR|, from that mean, and counts the carriers only for a single round pocket. ρλ is the resistivity times an equal path, and its mean is that of the mean conductivity. The Hall mobility is the size of the mean R over the mean resistivity, so in an anisotropic metal it mixes directions. It's left out where the anisotropy is extreme, or puts it above the mobility for every choice of axes. The ballistic conductance is per area of the named plane. x lies along a, y in the plane of a and b, and z at right angles to both.", "tests": "Our tests, as shares of a Hall tensor's largest component (or of 0.5e-10 m³/C, if that is more), for assumed scattering: in the main method, finer meshes and sheets moved about 4,000 metals' tensors at 0 K by a median 0.3%, about one in 100 by over 10%, and the worst by 56%. Our own sum over the triangles stands in for the orbits where the usual sheets failed, where ρλ differs over tenfold between directions, or where the tensors at 0 and 295 K lie very far apart. In PBEsol, VASP with BoltzTraP2 repeated 131 cells of up to 8 atoms within a median 2.5% for equal paths and 5% for equal times, though a tenth were over about 20% off, and the worst 73%. The finer settings moved the mean transverse magnetoresistance at 100 T nm by a median 0.3% of itself and up to 20%, where it's over 0.001%. HSE06's k-mesh is twice as coarse as the others', and neither it nor the phonons' meshes were tested.", "lab_check": "Our Hall coefficients missed their lab check, which was fixed beforehand for equal paths. In 15 nonmagnetic compounds at room temperature, two of them silicides and none an aluminide, the main method's differed from the measured ones by a median 59%, with one sign wrong, and 5 of 14 elements' signs were wrong too. For equal times the compounds' differed by 57%, with no sign wrong. With the phonons' own scattering they differed by 39%, with no sign wrong, in the 14 that gave a value. Most of the measurements are of films or were read off figures, and three doubtful ones were left out. Other studies of three of our worst misses, which we looked for only afterwards, differ from those used by up to tenfold and lie nearer to ours, so these figures may overstate our errors up to twofold.", "series": ["The Si–Sr system: Hall coefficients"], "doubts": ["Some of these results are doubtful; see the notes after them."], "with_the_phonons'_scattering": "Its phonons weren't calculated, so its stability is unchecked too.", "Hall_coefficient_at_295_K_for_assumed_scattering_1e-10_m3_C": {"r²SCAN": {"equal_mean_free_paths": 237.0, "equal_relaxation_times": 542.0}, "PBEsol": {"equal_mean_free_paths": 47.9, "equal_relaxation_times": 93.7}, "r²SCAN with spin–orbit coupling": {"equal_mean_free_paths": 235.0, "equal_relaxation_times": 543.0}}, "no_result": {"LAK": "It has a gap, or at least no Fermi surface that could be resolved at 0 K.", "HSE06": "It has a gap, or at least no Fermi surface that could be resolved at 0 K."}, "its_mean_for_equal_paths": {"sign": "All 3 methods with a value have it positive, though they share that assumption.", "range_across_methods_1e-10_m3_C": 189.0, "as_percent_of_their_mean_size": 110.0}, "from_that_mean": {"r²SCAN": {"sign": "as of holes", "Hall_density_1e22_per_cm3": 0.0264, "Hall_density_per_atom": 0.00616, "Hall_mobility_for_each_nm_of_path_cm2_V_s": 8.6}, "PBEsol": {"sign": "as of holes", "Hall_density_1e22_per_cm3": 0.13, "Hall_density_per_atom": 0.0304, "Hall_mobility_for_each_nm_of_path_cm2_V_s": 5.7}, "r²SCAN with spin–orbit coupling": {"sign": "as of holes", "Hall_density_1e22_per_cm3": 0.0265, "Hall_density_per_atom": 0.00619, "Hall_mobility_for_each_nm_of_path_cm2_V_s": 8.54}}, "by_band_in_r²SCAN_for_equal_paths": {"about": "The bands near the Fermi level, upwards in energy, but for those with next to no part. Two that a screw axis sticks together on a face of the zone count as one.", "bands": [{"percent_of_the_conductivity": 59.7, "part_of_the_mean_Hall_coefficient_1e-10_m3_C": 349.0}, {"percent_of_the_conductivity": 40.3, "part_of_the_mean_Hall_coefficient_1e-10_m3_C": -113.0}]}, "magnetoresistance": {"about": "The rise of the resistivity in a field, in % and to no finer than 0.001, for equal paths. It depends only on the field times the path. A mean is over fields and currents along x, y and z. These values have no lab check.", "transverse_mean": {"r²SCAN": {"100 T nm": 5.5, "1000 T nm": 190.0}, "PBEsol": {"100 T nm": 5.5, "1000 T nm": 130.0}, "r²SCAN with spin–orbit coupling": {"100 T nm": 5.5, "1000 T nm": 190.0}}, "longitudinal_mean": {"r²SCAN": {"100 T nm": 0.66, "1000 T nm": 5.9}, "PBEsol": {"100 T nm": 2.3, "1000 T nm": 27.0}, "r²SCAN with spin–orbit coupling": {"100 T nm": 0.72, "1000 T nm": 6.0}}}, "Fermi_surface": {"r²SCAN": {"rho_lambda_1e-16_ohm_m2": 275.0, "mean_speed_1e5_m_s": 2.74, "ballistic_conductance_1e15_S_m2": {"(001)": 0.0263, "(110)": 0.0273, "(111)": 0.0277}}, "PBEsol": {"rho_lambda_1e-16_ohm_m2": 84.0, "mean_speed_1e5_m_s": 3.09, "ballistic_conductance_1e15_S_m2": {"(001)": 0.0861, "(110)": 0.0885, "(111)": 0.0917}}, "r²SCAN with spin–orbit coupling": {"rho_lambda_1e-16_ohm_m2": 275.0, "mean_speed_1e5_m_s": 2.73, "ballistic_conductance_1e15_S_m2": {"(001)": 0.0263, "(110)": 0.0273, "(111)": 0.0277}}}, "at_0_K": {"Hall_coefficient_1e-10_m3_C": {"r²SCAN": {"equal_mean_free_paths": 61.6, "equal_relaxation_times": 1220.0}, "PBEsol": {"equal_mean_free_paths": 38.8, "equal_relaxation_times": 133.0}, "LAK": "It has a gap, or at least no Fermi surface that could be resolved at 0 K.", "HSE06": "It has a gap, or at least no Fermi surface that could be resolved at 0 K.", "r²SCAN with spin–orbit coupling": {"equal_mean_free_paths": 83.3, "equal_relaxation_times": 1250.0}}, "largest_change_of_a_component_with_finer_meshes_and_sheets_in_r²SCAN": {"equal_mean_free_paths": {"1e-10_m3_C": 1.8, "percent_of_the_largest_component": 3.0}, "equal_relaxation_times": {"1e-10_m3_C": 5.1, "percent_of_the_largest_component": 0.4}}}, "copper_calculated_likewise": {"Hall_coefficient_at_295_K_1e-10_m3_C": {"with_the_phonons'_scattering": {"r²SCAN": -0.399, "PBEsol": -0.389, "RPBE": -0.477}, "equal_mean_free_paths": {"r²SCAN": -0.357, "PBEsol": -0.358, "LAK": -0.35, "HSE06": -0.375}, "equal_relaxation_times": {"r²SCAN": -0.452, "PBEsol": -0.453, "LAK": -0.444, "HSE06": -0.472}}, "transverse_magnetoresistance_at_100_T_nm_percent": {"r²SCAN": 0.027, "PBEsol": 0.027, "LAK": 0.027, "HSE06": 0.028}}, "structure_in_r²SCAN": {"conventional_cell": {"lengths_A": [6.5427, 6.5427, 6.5427], "angles_deg": [90.0, 90.0, 90.0]}, "primitive_vectors_A": [[6.5427, 0.0, 0.0], [0.0, 6.5427, 0.0], [0.0, 0.0, 6.5427]], "fractional_sites": [["Sr", 0.125, 0.125, 0.125], ["Sr", 0.375, 0.875, 0.625], ["Sr", 0.875, 0.625, 0.375], ["Sr", 0.625, 0.375, 0.875], ["Si", 0.4217, 0.4217, 0.4217], ["Si", 0.0783, 0.5783, 0.9217], ["Si", 0.5783, 0.9217, 0.0783], ["Si", 0.9217, 0.0783, 0.5783], ["Si", 0.6717, 0.1717, 0.3283], ["Si", 0.8283, 0.8283, 0.8283], ["Si", 0.1717, 0.3283, 0.6717], ["Si", 0.3283, 0.6717, 0.1717]]}, "notes_on_the_results": {"doubts": ["In r²SCAN and r²SCAN with spin–orbit coupling its Fermi surface is small, so a slight shift of its bands or slight doping could change these values greatly.", "It has a gap, or nearly one, in LAK and HSE06, so it may be no metal. A hybrid's coarse mesh can open a false gap."]}, "run_times": ["r²SCAN relaxation of the crystal, with a search for lower electronic states, in our DFT code (12 atoms): 45 s on 32 vCPUs (AMD EPYC).", "r²SCAN Fermi sheets at 0 K, with their orbits in a magnetic field, in our DFT code, 2 runs (12 atoms): 34 to 69 s each on 16 vCPUs (Intel Xeon).", "r²SCAN Fermi sheets at 295 K, with their orbits in a magnetic field, in our DFT code (12 atoms): 70 s on 16 vCPUs (Intel Xeon).", "PBEsol Fermi sheets at 295 K, with their orbits in a magnetic field, in our DFT code (12 atoms): 219 s on 16 vCPUs (Intel Xeon).", "PBEsol Fermi sheets at 0 K, with their orbits in a magnetic field, in our DFT code (12 atoms): 26 s on 16 vCPUs (Intel Xeon).", "LAK Fermi sheets at 295 K, with their orbits in a magnetic field, in our DFT code (12 atoms): 55 s on 16 vCPUs (Intel Xeon).", "LAK Fermi sheets at 0 K, with their orbits in a magnetic field, in our DFT code (12 atoms): 35 s on 16 vCPUs (Intel Xeon).", "HSE06 Fermi sheets at 295 K, with their orbits in a magnetic field, in our DFT code (12 atoms): 78 s on 16 vCPUs (Intel Xeon).", "HSE06 Fermi sheets at 0 K, with their orbits in a magnetic field, in our DFT code (12 atoms): 26 s on 16 vCPUs (AMD EPYC).", "r²SCAN with spin–orbit coupling Fermi sheets at 295 K, with their orbits in a magnetic field, in our DFT code (12 atoms): 145 s on 16 vCPUs (AMD EPYC).", "r²SCAN with spin–orbit coupling Fermi sheets at 0 K, with their orbits in a magnetic field, in our DFT code (12 atoms): 103 s on 16 vCPUs (Intel Xeon)."]}